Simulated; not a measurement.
{"material": "amorphous La₆₄Ti₃₆ oxide", "family": "amorphous high-κ oxides", "design": {"base": "La", "second": "Ti", "second_percent": 36, "third": null, "third_percent": 0, "fourth": null, "fourth_percent": 0, "nitrogen": 0}, "nominal_atomic_percent": {"La": 23.88, "O": 62.69, "Ti": 13.43}, "method": "The learned potential PET-MAD-S 1.6 cooled 6 melts of about 100 atoms (starting temperature 3500 to 4200 K) at 76 to 250 K/ps, with its pressure corrected to DFT's, to 45% of their starting temperature, and then to 300 K in a few ps. r²SCAN+rVV10 then relaxed each glass's atoms and volume at 0 K. Springs kept the hot anions from pairing. So fast a quench leaves more disorder than a real glass has, and the composition may really crystallise or unmix. VASP then calculated the cells in r²SCAN+rVV10 at one k-point, without spin. A learned potential proposes how the ions follow a strain or a field, and directions in which it slides are pinned. That can leave one cell's modulus a fifth too high. The moduli are Voigt's averages, an upper bound. Neighbours are counted within 1.32 times the cation's usual distance to its three nearest anions, and their means are over the cations. The mean bond length averages each kind of bond's median. The formation energy is from the elements' crystals and molecules, with no correction. The electrons' responses are plain r²SCAN's. The spectrum is of independent electrons on a finer mesh, with the empty bands raised by HSE06's shift. Tauc's line is fitted where α is 30,000 to 200,000 per cm, and no gap is given where it ends well below the cells' lowest transitions. The index is at 633 nm, from ε∞ in a finite field, with that spectrum's dispersion.", "check_against_measurements": {"summary": "Against measurements on dense films and bulk glasses of oxides and oxynitrides, this method's mean error, and its root-mean-square error in a change, were: density 1% low and 5% (45 cases); Young's modulus 18% low and 21% (29 cases); index 1% high and 3% (34 cases); dielectric constant κ 3% low and 37% (76 cases); Tauc gap 13% low and 23% (31 cases, and 1 with no value). Over amorphous materials of all sorts, they were 1% high and 2% for 50 bond lengths, and 1% high and 13% for 53 coordination numbers. No formation energy or thermal conductivity was compared.", "properties": {"density": {"bar": "met", "least_change_taken_as_resolved": "12%"}, "Young's modulus": {"bar": "missed, with an error in a change of 21% (23% among films), against a bar of 11% and 64% for predicting no change", "least_change_taken_as_resolved": "26%"}, "refractive index": {"bar": "missed, with an error in a change of 4.1% among films, against a bar of 3.5% and 19% for predicting no change", "least_change_taken_as_resolved": "7%"}, "dielectric constant κ": {"bar": "missed, with an error in a change of 37% (45% among films), against a bar of 15% and 90% for predicting no change", "least_change_taken_as_resolved": "57%"}, "Tauc gap": {"bar": "missed, with an error in a change of 23%, against a bar of 9% and 39% for predicting no change", "least_change_taken_as_resolved": "26%"}, "mean bond length": {"bar": "missed, with an error in a change of 2.7% among films, against a bar of 2% and 22% for predicting no change", "least_change_taken_as_resolved": "4%"}, "mean coordination number": {"bar": "missed, with an error in a change of 13% (15% among films), against a bar of 10% and 69% for predicting no change", "least_change_taken_as_resolved": "17%"}}}, "known_limit": "In the comparison with measurements, five of nine films with much La or Zr had a calculated κ of 1.6 to 1.8 times the measured one, though two of LaLuO₃ had a third too little. So a rise in κ that comes from adding either may not be real.", "density_g_per_cm3": {"mean": 5.557, "standard_error": 0.068, "cells": 6}, "youngs_modulus_gpa": {"mean": 91.793, "standard_error": 5.584, "cells": 6}, "refractive_index": {"mean": 2.105, "standard_error": 0.017, "cells": 4}, "static_dielectric_constant": {"mean": 22.375, "standard_error": 1.333, "cells": 4}, "tauc_gap_ev": {"mean": 4.691, "standard_error": 0.078, "cells": 4}, "mean_coordination": {"mean": 6.422, "standard_error": 0.072, "cells": 6}, "mean_bond_length_angstrom": {"mean": 2.33, "standard_error": 0.007, "cells": 6}, "formation_energy_ev_per_atom": {"mean": -3.64, "standard_error": 0.01, "cells": 6}, "neighbours": {"La": {"O": {"number": 7.25, "median_distance_angstrom": 2.5}}, "O": {"La": {"number": 2.762, "median_distance_angstrom": 2.5}, "Ti": {"number": 1.061, "median_distance_angstrom": 1.886}}, "Ti": {"O": {"number": 4.951, "median_distance_angstrom": 1.886}}}, "spectrum": {"note": "Near and below the gap it includes the defect states that so fast a quench leaves.", "photon_energy_ev": [3.7, 4.2, 4.7, 5.2, 5.7, 6.2, 6.7, 7.2, 7.7], "epsilon_2": [0.0, 0.0, 0.043, 0.561, 1.918, 3.084, 4.012, 4.998, 5.278]}, "notes_on_the_results": {"remarks": ["1 of the 6 melts showed Bragg peaks at first, and ended amorphous only when cooled again, faster.", "HSE06's highest filled and lowest empty levels at Γ, which may be a defect's, lie 4.65, 4.53, 4.59, 4.40 eV apart in the cells. It puts the six levels on each side of the gap 1.18 eV further apart, on average, than r²SCAN does.", "Tauc's line is fitted to the cells' mean r²SCAN spectrum of independent electrons, raised by that much, where α is 30,000 to 200,000 cm⁻¹. α first reaches 10,000 cm⁻¹ at 4.90 eV and 100,000 cm⁻¹ at 5.40 eV.", "The cells' own indices are 2.069, 2.102, 2.151, 2.098, and those cells' mean density is 5.486 g/cm³."]}, "run_times": ["melt and quench on the learned potential PET-MAD-S 1.6, 6 runs (99 to 102 atoms): 5,185 to 8,917 s each on 4 vCPUs (Intel Xeon).", "r²SCAN+rVV10 relaxation in VASP, 6 runs (99 to 102 atoms): 559 to 1,352 s each on 16 vCPUs (AMD EPYC).", "r²SCAN response to a field in VASP, 4 runs (99 to 102 atoms): 1,730 to 3,214 s each on 16 vCPUs (AMD EPYC, Intel Xeon).", "r²SCAN+rVV10 force constants in VASP, 4 runs (99 to 102 atoms): 778 to 1,743 s each on 16 vCPUs (AMD EPYC, Intel Xeon).", "r²SCAN+rVV10 elastic constants in VASP, 6 runs (99 to 102 atoms): 1,292 to 4,416 s each on 16 vCPUs (AMD EPYC, Intel Xeon).", "HSE06 levels in VASP, 4 runs (99 to 102 atoms): 370 to 573 s each on 16 vCPUs (AMD EPYC, Intel Xeon).", "r²SCAN optical spectrum in VASP, 4 runs (99 to 102 atoms): 995 to 2,092 s each on 16 vCPUs (AMD EPYC, Intel Xeon).", "r²SCAN response to a field in VASP (again, by damped steps, as the Born charges had missed their sum rule) (102 atoms): 2,211 s on 16 vCPUs (AMD EPYC)."]}